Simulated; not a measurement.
{"step": "CH2CHCH* → CH2CHC* + H*", "face": "Ir(111)", "about": "Part of a network of reactions for the thermal atomic layer deposition of Ir on itself. The slab was cut from the crystal at rev-vdW-DF2's lattice (a = 3.859 Å), and is 11.1 Å thick, with its lowest 67% of atoms held. In rev-vdW-DF2's tests of this slab with Cl, CO and an adatom, a finer k-mesh than the energies' moved an energy of adsorption by up to 0.02 eV (1.0%), a wider cell (where the site was the same) by 0.05 eV (2.3%), and more held layers by 0.06 eV (2.9%), where the percentages are of those energies' mean size.", "method": "Plane-wave PAW DFT in our DFT code. rev-vdW-DF2 made the structures and vibrations, from starts that learned potentials proposed, and r²SCAN+rVV10, optB88-vdW and RPBE are single points on those structures. optB88-vdW is close kin to rev-vdW-DF2, so their agreement shows little, and RPBE has no dispersion, so it binds large fragments too weakly. A star marks what is adsorbed. Each fragment is alone in its cell on a clean face, where a film that grows is crowded and rough. Energies are electronic, with no zero-point energy unless they say so. The slab is Ir96, with its lowest 64 atoms held, in a cell of 1.03 nm² by 27.5 Å, with a dipole correction. Its k-mesh is 2×2 shifted for structures and 3×3 shifted for energies, which are extrapolated from a Gaussian smearing of 0.2 eV. Each energy had a search for lower electronic states. rev-vdW-DF2's also tested for a magnet, and the other methods have spin only where it found one. Wavenumbers are with the slab held still, so by the reduced mass the stretch of a bond to one of its atoms is too low, by up to about half where that atom is much the lighter. Reactants and products are each at their lowest found, and apart, from runs that aren't among those timed here. Atoms count as bonded within 1.22 times the sum of their covalent radii plus 0.1 Å, and hollows of different stacking aren't told apart.", "search": "The learned potential PET-MAD began 18 scans and 40 guesses with the bonds half made, and refined the lowest, which it also tried at 24 other places. Another learned potential climbed from 32 copies of the lowest tops. DFT tried 3 of the lowest paths, and a lower one may exist. Moves between sites and conformers are taken to be faster than the step. One calculator jumped between all these structures, which is the likely cause of any warning on its trajectory's energy.", "known_errors": ["Against 15 barriers of small molecules on Ru, Rh, Ir and NiAl, derived from measurements (three are those of functionals that match molecular beams, one of them RPBE), the mean absolute error was 0.41 eV (46% of the mean size) in rev-vdW-DF2, 0.50 (55%) in r²SCAN+rVV10, 0.35 (39%) in optB88-vdW and 0.16 (18%) in RPBE. On average rev-vdW-DF2 put the 7 from the gas 0.56 eV (77%) too low, the 5 splittings on the surface 0.29 eV (31%) too low and the 3 recombinations 0.28 eV (22%) too high. In rev-vdW-DF2, 29 differences between them of over 0.2 eV (0.87 on average) were 58% off, and 86% had the right sign. So rev-vdW-DF2 missed our pass mark (0.2 eV and 25%, with differences under 50% off and 85% right in sign). RPBE met it. Trends between faces are barely tested. No measured case had a halogen, a precursor or a large ligand, or was on Mo or a silicide.", "A random 162 steps were searched again on PET-MAD alone, about three times as hard and from another seed. In rev-vdW-DF2 its top was over 0.1 eV lower (about 14% of a typical barrier) in 24, and that much higher in 11. Only 10 of the lower ones were converged saddles that lead to the products, and those were at most 0.5 eV lower.", "As a test of the program alone, VASP made r²SCAN+rVV10 single points on the same structures for 1099 steps of smaller fragments without spin. Its barriers differed from our DFT code's by a mean 0.004 eV (0.6% of their mean size), and by at most 0.03."], "outcome": "The top is a saddle that was converged on DFT's forces, with a negative curvature along its mode. DFT relaxations from its two sides gave the structures before and after it. Those could stop at 0.05 eV/Å, so either may be a shelf and no true minimum.", "top_above_the_reactants_eV": {"rev-vdW-DF2": 0.31, "r²SCAN+rVV10": 0.27, "optB88-vdW": 0.38, "RPBE": 0.35, "range": "0.11 eV, 34% of their mean size (0.11 eV without RPBE)"}, "reaction_energy_eV": {"rev-vdW-DF2": -0.2, "r²SCAN+rVV10": -0.25, "optB88-vdW": -0.16, "RPBE": -0.17, "range": "0.09 eV, 46% of their mean size (0.09 eV without RPBE)", "signs": "agree"}, "rates": {"about": "By transition-state theory, at kT/h over the highest in free energy of the top and the two sides, with no tunnelling, diffusion or count of equivalent paths. Where two fragments meet, a constant is per site, and is to be multiplied by both coverages. The adsorbate's atoms vibrate harmonically on a rigid slab, with imaginary modes and those under 50 cm⁻¹ raised to that, which understates the entropy of what is loosely bound.", "°C": [200, 300, 400], "forward": {"rev-vdW-DF2_zero_point_change_to_the_top_eV": -0.12, "rev-vdW-DF2_prefactor_over_the_top_at_300_°C_per_s": "6.4e+12", "log10_rate_constant_per_s": {"rev-vdW-DF2": [10.7, 11.1, 11.4], "r²SCAN+rVV10": [11.2, 11.5, 11.8], "optB88-vdW": [10.0, 10.6, 11.0], "RPBE": [10.4, 10.9, 11.2], "range": [1.2, 0.9, 0.8], "range_without_RPBE": [1.2, 0.9, 0.8]}}, "backward": {"rev-vdW-DF2_zero_point_change_to_the_top_eV": -0.03, "rev-vdW-DF2_prefactor_over_the_top_at_300_°C_per_s": "6.0e+12", "log10_rate_constant_per_s": {"rev-vdW-DF2": [7.6, 8.5, 9.2], "r²SCAN+rVV10": [7.6, 8.5, 9.1], "optB88-vdW": [7.3, 8.3, 9.0], "RPBE": [7.6, 8.5, 9.2], "range": [0.3, 0.2, 0.2], "range_without_RPBE": [0.3, 0.2, 0.2]}}}, "in_rev-vdW-DF2": {"apart": {"CH2CHCH*": "C to 2 Ir; C to 1 Ir (×2)", "CH2CHC*": "C to 3 Ir; C to 1 Ir (×2)", "H*": "H to 1 Ir"}, "along_the_path": {"before": {"eV_against_the_top_on_the_structures_mesh": -0.3, "parting_C1–H2_Å": 1.11, "bonded": "C to 2 Ir; C to 1 Ir (×2)"}, "top": {"eV_against_the_top_on_the_structures_mesh": 0.0, "parting_C1–H2_Å": 1.5, "bonded": "C to 3 Ir; H to 1 Ir; C to 1 Ir (×2)"}, "after": {"eV_against_the_top_on_the_structures_mesh": -0.43, "parting_C1–H2_Å": 2.43, "bonded": "C to 3 Ir; H to 1 Ir; C to 1 Ir (×2)"}}, "at_the_top": {"bonds_to_the_slab_Å": {"C1–Ir(s)": [1.98, 2.09, 2.13], "H2–Ir(s)": [1.68], "C3–Ir(s)": [2.19], "C5–Ir(s)": [2.16]}, "own_bonds_Å": {"C1–C3": 1.44, "C3–H4": 1.1, "C3–C5": 1.5, "C5–H6": 1.1, "C5–H7": 1.1}, "bader_charge_e": -0.35, "bader_charges_e": {"C1": -0.37, "H2": 0.02, "C3": -0.04, "H4": 0.07, "C5": -0.09, "H6": 0.04, "H7": 0.03}, "work_function_eV": {"clean": 5.75, "with_it": 5.12}, "d_band_centre_of_the_bonded_atoms_when_clean_eV": -2.13, "largest_move_of_a_slab_atom_Å": 0.19, "wavenumbers_cm-1": "799i 184 268 347 428 491 515 559 598 701 826 957 1025 1072 1160 1296 1386 1867 2949 3020 3031", "structure_Å": "C1 0.00 0.00 1.34; H2 -0.08 -1.41 1.83; C3 -0.81 0.90 2.11; H4 -1.53 0.53 2.85; C5 -0.34 2.33 2.18; H6 0.66 2.42 2.62; H7 -1.06 2.96 2.70; Ir(s) 1.35 0.63 0.04; Ir(s) -0.10 -1.74 0.18; Ir(s) -1.55 0.70 0.06; Ir(s) -0.12 3.03 0.15"}}, "run_times": ["a search for a fragment's poses with the learned potential PET-MAD (103 atoms): 617 s on 16 vCPUs (AMD EPYC).", "a search for a step's saddles with the learned potential PET-MAD (103 atoms): 1,149 s on 16 vCPUs (AMD EPYC).", "rev-vdW-DF2 search for a saddle and its ends in our DFT code, with the learned potential PET-MAD choosing the steps, 2 runs (103 atoms): 658 to 985 s each on 16 vCPUs (AMD EPYC).", "rev-vdW-DF2 relaxation of a slab in our DFT code (96 atoms): 58 s on 16 vCPUs (AMD EPYC).", "rev-vdW-DF2 single point on a slab in our DFT code, with a search for lower electronic states, 3 runs (96 to 103 atoms): 30 to 677 s each on 16 vCPUs (AMD EPYC).", "r²SCAN+rVV10 single point on a slab in our DFT code, with a search for lower electronic states, 2 runs (96 to 103 atoms): 206 to 259 s each on 16 vCPUs (AMD EPYC).", "optB88-vdW single point on a slab in our DFT code, with a search for lower electronic states, 2 runs (96 to 103 atoms): 52 to 118 s each on 16 vCPUs (AMD EPYC).", "RPBE single point on a slab in our DFT code, with a search for lower electronic states, 2 runs (96 to 103 atoms): 39 to 93 s each on 16 vCPUs (AMD EPYC).", "searches for saddles and their ends with a learned potential, and not DFT (103 atoms): 14 s on one shared H100.", "rev-vdW-DF2 force constants of an adsorbate by finite differences in our DFT code, 2 runs (103 atoms): 530 to 675 s each on 16 vCPUs (AMD EPYC)."]}